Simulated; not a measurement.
{"formula": "CaW3O9", "space_group": "P2_1/m", "property": "relaxed structure and formation energy", "method": {"name": "r²SCAN+U (U = 3 eV on W)", "program": "dft", "known_error": "On oxides and halides with a U in our tests, it missed measured formation enthalpies by 0.03 eV per atom and volumes by 1% on average. Its competing phases and elements may have used any of our builds. Put on one zero, their energies agreed within 0.13 meV per atom in nine of ten, but about one magnetic run in fifty ended in another state."}, "notes": ["A learned potential took the relaxation's first steps, and DFT finished it. No distortion of lower symmetry was looked for, except any that an order of spins or orbitals brings, so the crystal may be unstable against one.", "The values with spin–orbit coupling rest on a further run, with no atom moved and the spins started along c. All the others leave it out.", "The hull is built from a list of measured and predicted phases of these elements, in the same method. Most of those were relaxed by a learned potential and then loosely by DFT, which in a few left the potential's cell as it was.", "The energies of the metals with a U, and of O₂, F₂ and Cl₂, each have a shift that is fitted to measured formation enthalpies.", "The states at the Fermi level are averaged over about 0.1 eV.", "A label such as W1 counts that element's sites, in the structure's order.", "The formation energy is relative to fcc Ca, W's fitted energy and O₂'s fitted energy.", "Our list of phases has no other structure of this formula, so none was compared.", "The formation energy isn't corrected for spin–orbit coupling.", "The magnetic orders were compared without spin–orbit coupling, which is strong on W, and can change which is lowest.", "r²SCAN+U can choose the wrong magnetic order, or give one to a crystal that really has none.", "A U can give moments to a compound with one d electron that really has none, as it does the metal SrVO₃, and VO₂, whose ions really pair."], "caution": "Some of these results are doubtful; see the notes after them.", "values": {"formation_energy_eV_per_atom": -2.424, "energy_above_hull_meV_per_atom": 19, "band_gap_eV": 0.0, "states_at_fermi_level_per_eV_per_atom": 0.11, "unenhanced_sommerfeld_coefficient_mJ_per_K2_per_mol_of_atoms": 0.26, "density_g_per_cm3": 7.5, "volume_Å3_per_atom": 12.52, "magnetic_order": "ferromagnetic", "kind_of_order_is_decided_in_this_method": true, "net_moment_μB_per_formula_unit": 2.0, "band_gap_with_spin_orbit_eV": 0.0, "states_at_fermi_level_with_spin_orbit_per_eV_per_atom": 0.12, "dimensions_of_bonding": 3, "is_polar": false, "nearest_neighbours_Å": {"W–O": 1.8, "Ca–O": 2.42}, "neighbours": {"Ca": "8 O at 2.42 to 2.56 Å [1 more O at 3.32 Å]", "W1": "6 O (2 at 1.91, 2 at 2.00 and 2 at 2.04 Å) [WO₆ octahedron]", "W2": "6 O at 1.80 to 2.07 Å [WO₆ octahedron, uneven bonds, angles 76 to 105°]", "O1 and O6": "2 W at 1.80 to 2.00 Å (154 to 155° apart)", "O2, O3 and O4": "2 W at 1.86 to 2.04 Å (136 to 150° apart) and 1 Ca at 2.45 to 2.56 Å", "O5": "2 W at 2.00 and 2.07 Å (104° apart) and 2 Ca at 2.42 and 2.50 Å"}, "shortest_distances_of_other_pairs_Å": {"W–W": 3.2, "Ca–W": 3.43, "Ca–Ca": 3.87}, "lowest_mixture_of_other_formulas": [{"formula": "CaWO4", "space_group": "I4_1/a", "share_of_atoms": 0.462, "formation_energy_eV_per_atom": -2.815, "structure_is_from": "the Materials Project"}, {"formula": "W17O47", "space_group": "P2/m", "share_of_atoms": 0.379, "formation_energy_eV_per_atom": -2.182, "structure_is_from": "the Materials Project"}, {"formula": "WO2", "space_group": "P4_2/mnm", "share_of_atoms": 0.16, "formation_energy_eV_per_atom": -1.988, "structure_is_from": "the Materials Project"}], "energy_above_that_mixture_meV_per_atom": 19}, "structure": {"cell": {"a": 5.351, "b": 7.45, "c": 8.174, "beta": 92.57}, "sites": [["Ca", "2e", 0.0354, 0.25, 0.4409], ["W", "2a", 0, 0, 0], ["W", "4f", 0.4689, 0.0025, 0.6939], ["O", "2e", 0.0715, 0.25, 0.9846], ["O", "2e", 0.3695, 0.25, 0.6707], ["O", "2e", 0.4389, 0.25, 0.3112], ["O", "4f", 0.1661, 0.5542, 0.7856], ["O", "4f", 0.2742, 0.5378, 0.4727], ["O", "4f", 0.3173, 0.5419, 0.134]], "relaxed_in": "r²SCAN+U (U = 3 eV on W)", "before_relaxation": {"source": "a calculated one from the Alexandria database", "space_group": "P2_1/m", "cell": {"a": 5.444, "b": 7.587, "c": 8.352, "beta": 92.79}, "sites": [["Ca", "2e", 0.0357, 0.25, 0.4404], ["W", "2a", 0, 0, 0], ["W", "4f", 0.4683, 0.0018, 0.6919], ["O", "2e", 0.0724, 0.25, 0.9871], ["O", "2e", 0.3713, 0.25, 0.6694], ["O", "2e", 0.4344, 0.25, 0.313], ["O", "4f", 0.1686, 0.5542, 0.7842], ["O", "4f", 0.2731, 0.5376, 0.4734], ["O", "4f", 0.3165, 0.5427, 0.1351]]}}, "notes_on_the_results": {"notes": ["Through its 8 O, Ca shares edges with 2 Ca and 6 W, and corners with 4 W. Through its 6 O, W1 shares corners with 2 Ca and 6 W (W–O–W 136 to 155°). Through its 6 O, W2 shares edges with 3 Ca and 1 W, and corners with 1 Ca and 4 W (W–O–W 136 to 154°).", "Occupations of the d shells' natural orbitals, out of 1 for each spin, with U = 3 eV on W: W1, majority 0.92, 0.54, 0.53, 0.35, 0.31 and minority 0.33, 0.30, 0.20, 0.19, 0.14; W2, majority 0.47, 0.42, 0.39, 0.37 × 2 and minority 0.38, 0.37, 0.30, 0.29, 0.27.", "The electrons with a U may settle in several states, and this is the lowest that a search found in this cell.", "The crystal comes out as a metal with its U, which suits insulators: a U favours moments, and an order of charges or orbitals that would open a gap can be missed."]}, "run_times": {"relaxation_and_ground_state": ["The learned potential PET-MAD, first guess at the structure, which DFT may not use (26 atoms): 12 s on 4 vCPUs (Intel Xeon).", "r²SCAN+U single point, 44 runs: from 14 s (26 atoms, 16 k-points, spin-polarised, light settings) to 2.3 min (26 atoms, 280 k-points, spin-polarised) on 4 vCPUs, summing to 40 min.", "r²SCAN+U single point, 2 runs (spin-polarised): 4 s (52 atoms, 36 k-points, light settings) and 4 s (26 atoms, 280 k-points) on one H100 GPU.", "r²SCAN+U single point (52 atoms, 140 k-points, spin-polarised): 54 s on 16 vCPUs (Intel Xeon 6975P-C).", "r²SCAN+U search for the lowest filling of the orbitals, 2 runs (26 atoms, 12 k-points, spin-polarised, light settings): 17 s to 3.0 min each on 4 vCPUs.", "r²SCAN+U relaxation, 4 runs (spin-polarised): from 32 s (26 atoms, 126 k-points, 2 steps) to 77 s (52 atoms, 64 k-points, 7 steps) on 16 vCPUs, summing to 3.6 min.", "r²SCAN+U relaxation (26 atoms, 126 k-points, 9 steps): 1.8 min on 4 vCPUs (AMD EPYC).", "r²SCAN+U relaxation (26 atoms, 280 k-points, spin-polarised, 6 steps): 8 s on one H100 GPU.", "r²SCAN+U single point with band energies (26 atoms, 280 k-points, bands at 217 k-points, spin-polarised): 6 s on one H100 GPU.", "r²SCAN+U single point with band energies (26 atoms, 280 k-points, bands at 19 k-points, spin-polarised): 2.4 min on 4 vCPUs (AMD EPYC).", "r²SCAN+U single point with density of states (26 atoms, 72 k-points, 576-point k-mesh for the density of states, spin-polarised): 5 s on one H100 GPU.", "r²SCAN+U+SOC single point with density of states (26 atoms, 72 k-points, 576-point k-mesh for the density of states): 2.1 min on 16 vCPUs (AMD EPYC 9R45).", "Together these used 5.0 vCPU-hours and 26 s of an H100."]}}